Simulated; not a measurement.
{"formula": "BaMgZn2F8", "space_group": "P-1", "property": "spin–orbit splittings at the band edges", "method": {"name": "r²SCAN with spin–orbit coupling", "program": "dft", "known_error": "In our tests on 11 semiconductors with no atom heavier than tellurium, r²SCAN's split-off energies were typically 5% under the measured ones (in Carrier and Wei, arXiv:cond-mat/0403409), while its gaps are usually too narrow, and its spin splittings have had only one test against measurement (Sakano et al., arXiv:1205.3005)."}, "notes": ["The bands, and so the gap, were made self-consistent with spin–orbit coupling, with no atom moved.", "The crystal has an inversion, which with time reversal keeps every level twofold, so no band's spins are split.", "Coordinates of k are in the reciprocal axes of the conventional cell.", "The remaining notes are on the crystal's structure and ground state.", "The gap of a halide in r²SCAN is typically 25 to 35% too narrow, by our tests."], "structure": {"cell": {"a": 4.52, "b": 4.879, "c": 7.727, "alpha": 94.3, "beta": 92.53, "gamma": 93.65}, "sites": [["Ba", "1a", 0, 0, 0], ["Mg", "1b", 0, 0, 0.5], ["Zn", "2i", 0.4742, 0.5419, 0.6881], ["F", "2i", 0.1463, 0.2304, 0.3188], ["F", "2i", 0.1914, 0.2309, 0.7086], ["F", "2i", 0.3257, 0.7304, 0.4844], ["F", "2i", 0.4443, 0.7246, 0.9149]], "relaxed_in": "r²SCAN", "starting_structure": "a calculated one from the Alexandria database"}, "values": {"r²SCAN_gap_without_the_coupling_eV": 5.11, "r²SCAN_gap_with_the_coupling_eV": 5.11, "valence_top_at": "zone-boundary point k = (0, 0.5, 0)", "conduction_bottom_at": "Γ", "valence_spin_splitting_meV": 0, "valence_spin_splitting_coefficient_α_eV_Å": 0, "conduction_spin_splitting_meV": 0, "conduction_spin_splitting_coefficient_α_eV_Å": 0}, "ground_state": {"method": "r²SCAN", "program": "dft", "energy_above_hull_meV_per_atom": 97, "magnetic_order": "none"}, "notes_on_the_results": {"notes": ["Without the coupling, neither edge is a threefold level that lies clear of the other bands, so no split-off energy is given."]}, "run_times": {"this_property": ["r²SCAN+SOC single point with band energies (12 atoms, 60 k-points, with a search for the band edges over many further k-points): 17 s on 16 vCPUs (AMD EPYC)."]}}